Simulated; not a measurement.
{"formula": "NdIrP", "space_group": "I4_1md", "property": "Mössbauer parameters", "of": {"nucleus": "193Ir"}, "method": {"name": "r²SCAN", "program": "our DFT code", "known_error": "These runs use's own PAW data, which differ from the ground state's."}, "notes": ["Spin–orbit coupling is left out, which can move the gradients at and beside Ir. In our tests it moved some heavy elements' by next to nothing, and Bi's in Bi₂Se₃ by over half.", "The remaining notes are on the crystal's structure and ground state.", "A real form can lie above another if it is made at high pressure or temperature. DFT can also misrank two forms, as r²SCAN puts rutile above anatase, and hcp Co above bcc.", "Nd is calculated as trivalent, with its 4f electrons held in the core, so their moment and levels are left out. Its PAW file is pslibrary's, regenerated with an added f projector that was set by agreement with VASP.", "The ground state's values with spin–orbit coupling are our DFT code's without it, plus the changes that VASP finds in r²SCAN, since our DFT code can't add it with our PAW files that hold 4f electrons in the core."], "caution": "The crystal's structure or ground state is in some doubt; see the notes after the results.", "structure": {"cell": {"a": 4.103, "c": 14.17}, "sites": [["Nd", "4a", 0, 0, 0], ["Ir", "4a", 0, 0, 0.4115], ["P", "4a", 0, 0, 0.5789]], "relaxed_in": "r²SCAN", "starting_structure": "a calculated one from the Materials Project"}, "values": {"sites": {"Ir": {"isomer_shift_mm_per_s": 0.63, "quadrupole_splitting_mm_per_s": 6.08, "Vzz_1e21_V_per_m2": 39.2, "asymmetry": 0.19, "Vzz_axis": "at right angles to c"}}}, "ground_state": {"method": "r²SCAN", "program": "our DFT code", "energy_above_hull_meV_per_atom": 50, "magnetic_order_without_4f_moments": "none"}, "notes_on_the_results": {"notes": ["The parameters are for atoms at rest. Velocities are for the γ ray of 73 keV. The splitting has the sign of eQVzz, for the ground level's tabulated quadrupole moment Q of +751 mb (Stone, IAEA, INDC(NDS)-0833, 2021).", "By Löwdin's projections in our DFT code, Ir's d orbitals hold 8.16 electrons, and dxy + dx²−y² − (dxz + dyz)/2 − dz² is −0.22, with z along the axis of Vzz. These counts move charge from anions to cations, so they compare only between sites with like neighbours, and to about 0.03 electron. A positive imbalance makes Vzz more positive, but uneven p orbitals, which aren't counted, often outweigh it.", "The isomer shift is against Ir metal, from the density at the nucleus by a straight line that is fitted to the measured shifts of 7 sites. So few sites make the known error itself unsure, and five of them are complex ions, which we calculated in salts of our own choice. Any hyperfine field from the 4f moments of Nd is left out.", "The remaining notes are on the crystal's structure and ground state.", "The crystal lies 50 meV per atom above another structure of this formula, one from Alexandria in space group P2_13."]}, "run_times": {"this_property": ["Our DFT code, r²SCAN single point with electric field gradients (6 atoms, 3,200 k-points): 64 s on 4 vCPUs (Intel Xeon).", "Our DFT code, r²SCAN single point with electric field gradients on a coarser k-mesh as a check (6 atoms, 1,728 k-points): 37 s on 4 vCPUs (Intel Xeon).", "Our DFT code, r²SCAN single point (6 atoms, 800 k-points): 19 s on 4 vCPUs (AMD EPYC).", "Together these used 8.0 vCPU-minutes."]}}